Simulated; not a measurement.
{"formula": "La3SbAs", "space_group": "Pnma", "property": "electric field gradients and quadrupole couplings", "method": {"name": "r²SCAN+rVV10", "program": "dft", "known_error": "In our tests on 74 crystals, none a known magnet or with a U, 83 quadrupole couplings lay typically 10% from the measured ones, but small ones can be far off, and in four salts with nearly degenerate d orbitals Fe's Mössbauer splittings were mostly 1.6 to 3 times too large."}, "notes": ["The gradients are for atoms at rest. Vzz is the tensor's principal value of largest size. A coupling is the size of eQVzz/h, for the isotope's tabulated quadrupole moment Q (Stone, IAEA, INDC(NDS)-0833, 2021). A site's number counts its element's sites in the structure's order.", "Spin–orbit coupling is left out, which can move the gradients at and beside Sb. In our tests it moved some heavy elements' by next to nothing, and Bi's in Bi₂Se₃ by over half.", "At La1, La2, La3 and Sb, a coarser mesh of k-points may change the gradient by up to a quarter, or by 0.04 × 10²¹ V/m² where it is small.", "The gradients are those of the magnetic state, whose order, uneven filling of the orbitals or slight distortion can give a site a gradient or an asymmetry that the structure's symmetry forbids. Where it makes a site's atoms differ, the largest is given. An NQR line leaves out the hyperfine field of that order, which would split it."], "caution": "The crystal's structure or ground state is in some doubt; see the notes after the results.", "structure": {"cell": {"a": 8.538, "b": 4.455, "c": 16.742}, "sites": [["La", "4c", 0.0028, 0.25, 0.104], ["La", "4c", 0.1384, 0.25, 0.5512], ["La", "4c", 0.339, 0.25, 0.787], ["Sb", "4c", 0.3733, 0.25, 0.1999], ["As", "4c", 0.2186, 0.25, 0.9557]], "relaxed_in": "r²SCAN+rVV10", "starting_structure": "a calculated one from the Alexandria database"}, "values": {"sites": {"La1": {"Vzz_1e21_V_per_m2": 1.92, "asymmetry": 0.37, "isotope": "139La", "quadrupole_coupling_size_MHz": 9.57, "highest_NQR_line_MHz": 2.02}, "La2": {"Vzz_1e21_V_per_m2": 13.2, "asymmetry": 0.11, "isotope": "139La", "quadrupole_coupling_size_MHz": 65.7, "highest_NQR_line_MHz": 14.1}, "La3": {"Vzz_1e21_V_per_m2": 3.6, "asymmetry": 0.18, "isotope": "139La", "quadrupole_coupling_size_MHz": 17.9, "highest_NQR_line_MHz": 3.83}, "Sb": {"Vzz_1e21_V_per_m2": 4.4, "asymmetry": 0.49, "isotope": "121Sb", "quadrupole_coupling_size_MHz": 57.8, "highest_NQR_line_MHz": 16.6}, "As": {"Vzz_1e21_V_per_m2": 4.32, "asymmetry": 0.13, "Vzz_axis": "along a", "isotope": "75As", "quadrupole_coupling_size_MHz": 32.5, "highest_NQR_line_MHz": 16.3}}}, "ground_state": {"method": "r²SCAN+rVV10", "program": "dft", "energy_above_hull_meV_per_atom": 46, "magnetic_order": "antiferromagnetic", "kind_of_order_is_decided_in_this_method": false}, "notes_on_the_results": {"notes": ["Among the atoms of As, Vzz lies along 2 different directions.", "By Löwdin's projections, As's p orbital along the axis of Vzz holds 1.28 electrons, and the two across it 1.29 each on average. These counts move charge from anions to cations, so they compare only between sites with like neighbours, and to about 0.03 electron. In our tests an imbalance of under 0.2 electron followed the gradient poorly.", "The remaining notes are on the crystal's structure and ground state.", "The magnetic order is undecided, since the lowest states are too close to rank with confidence. Only some starts reach its moments, and DFT often gives such a metal moments that the real one lacks, so this one's may not be real."]}, "run_times": {"this_property": ["r²SCAN+rVV10 single point with electric field gradients, 2 runs (20 atoms, spin-polarised): 5.3 min (144 k-points) and 9.3 min (324 k-points) on 16 vCPUs.", "r²SCAN+rVV10 single point (20 atoms, 144 k-points, spin-polarised): 5.1 min on 16 vCPUs (AMD EPYC).", "Together these used 5.3 vCPU-hours."]}}